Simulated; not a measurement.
{"formula": "BeCN2", "space_group": "Cm", "property": "Bader charges", "method": {"name": "r²SCAN+rVV10, with Bader's analysis of the density", "program": "our DFT code", "known_error": "In our tests on over 100 crystals, our DFT code's and VASP's mean charges of an element differed by 0.01 e in the median, and by about 0.3 e at most, in perchlorates, where our DFT code's match a calculation with all the electrons."}, "notes": ["Sites are numbered by element in the order of the structure's list, and are given only where an element's atoms differ by 0.05 e or more.", "A Bader charge is not an oxidation state: in a salt it's usually smaller, and in an alloy it also counts how the atoms share the space.", "Our own script averages the atoms' charges, and gives any maximum of the density on a bond between two like atoms of a non-metal or metalloid to those atoms.", "The remaining notes are on the crystal's structure and ground state.", "The gap in r²SCAN+rVV10 is typically 20 to 30% too narrow, by our tests."], "caution": "The crystal's structure or ground state is in some doubt; see the notes after the results.", "values": {"mean_charges_e": {"Be": 1.71, "C": 1.53, "N": -1.62}, "charges_of_unlike_sites_e": {"N1": -1.38, "N2": -1.86}, "mean_basin_volumes_Å3": {"Be": 1.6, "C": 5.0, "N": 14.5}}, "structure": {"cell": {"a": 6.622, "b": 2.461, "c": 4.56, "beta": 107.24}, "sites": [["Be", "2a", 0, 0, 0], ["C", "2a", 0.4977, 0, 0.4811], ["N", "2a", 0.0003, 0, 0.6427], ["N", "2a", 0.494, 0, 0.1969]], "relaxed_in": "r²SCAN+rVV10", "starting_structure": "a calculated one from the Alexandria database"}, "ground_state": {"method": "r²SCAN+rVV10", "program": "our DFT code", "energy_above_hull_meV_per_atom": 117, "magnetic_order": "none"}, "notes_on_the_results": {"notes": ["The remaining notes are on the crystal's structure and ground state.", "The crystal lies 117 meV per atom above another structure of this formula, one from our own calculations in space group Cmc2_1."]}, "run_times": {"this_property": ["Our DFT code, r²SCAN+rVV10 single point with Bader charges (4 atoms, 1,152 k-points): 11 s on 4 vCPUs (AMD EPYC)."]}}